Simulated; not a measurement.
{"formula": "Ca5Ga2As6", "space_group": "Pbam", "property": "point defect", "of": {"defect": "interstitial H"}, "method": {"name": "DD-RSH-CAM supercell at one k-point, with the atoms held where r²SCAN left them after a search in PBEsol, and corrected for its size", "program": "VASP 6.6.1, with our DFT code for the band gap and the permittivities, and pydefect 0.10.1 for the correction", "known_error": "Hydrogen's levels were 0.13 eV from measured ones on average in eight semiconductors."}, "notes": ["Only its likeliest places were calculated, so a lower one may have been missed. Only the nearest neighbours are listed, so longer bonds may be left out."], "caution": "Some of these results are doubtful; see the notes after them.", "structure": {"cell": {"a": 11.38, "b": 13.171, "c": 4.144}, "sites": [["Ca", "2a", 0, 0, 0], ["Ca", "4g", 0.0888, 0.2518, 0], ["Ca", "4g", 0.175, 0.5145, 0], ["Ga", "4h", 0.1723, 0.7121, 0.5], ["As", "4g", 0.1613, 0.8185, 0], ["As", "4h", 0.019, 0.407, 0.5], ["As", "4h", 0.1561, 0.0976, 0.5]], "relaxed_in": "r²SCAN", "starting_structure": "a measured one from the Crystallography Open Database"}, "values": {"host_band_gap_eV": 0.76, "stable_charges": null, "transition_levels": [{"charges": "+1/-1", "above_valence_band_eV": null, "below_conduction_band_eV": null}]}, "ground_state": {"method": "r²SCAN", "program": "our DFT code", "energy_above_hull_meV_per_atom": 0, "magnetic_order": "none"}, "notes_on_the_results": {"notes": ["Those differ slightly, which adds to the error of any difference between the runs, and can by itself fail a check.", "Charges from +1 to −1 were calculated, in a supercell of 78 atoms whose images lie 11.4 Å apart. There, at one mean-value k-point, away from Γ, VASP relaxed twelve defect structures with PBEsol, and then, with r²SCAN, the best at each charge that the defect held. A relaxation stops, often at its first step in the second functional, once it is predicted to gain under 4 meV more in the first or 8 meV in the second, and that gain is counted. One that runs out of steps may have up to 50 meV left. The size correction (after Kumagai and Oba) uses a static permittivity of 15.6 to 19.2 by axis, from our DFT code's perturbation theory with r²SCAN. That functional gives this crystal a direct gap of only 0.39 eV, so the permittivity is a rough one, from a coarse k-mesh that avoids the points of high symmetry.", "VASP then ran DD-RSH-CAM on two of the defect's structures and on the perfect cell, with the atoms held. Those are the states that were stable in r²SCAN or might become so, and the hybrid hasn't tested any other charge. The valence-band top is the perfect cell's highest level, moved by r²SCAN's step from its k-point to the true top, and the gap of 0.8 eV is DD-RSH-CAM's by our DFT code. DD-RSH-CAM's share of exact exchange falls from 100% at short range to 10% at long range, which is the inverse of the crystal's electronic permittivity, and is half way between at 0.4 Å.", "As the Fermi level rises through the gap, the defect's charge seems to go from +1 to −1. (+1/−1) isn't settled: at a charge of 0, the search for a trapped hole found only one that is spread over many atoms, whose depth this method can't give. Whatever that state's energy, the charges +1 and −1 cross 0.34 eV above the valence-band top and 0.41 eV below the conduction-band bottom, so the acceptor level is at least that deep. The charge of +1 may not be stable at all, since the state at a charge of 0 may lie lower.", "Counting from the valence-band top, the study from r²SCAN's energies, in HSE06's gap of 0.7 eV, has (+1/−1) unsettled at 0.23 eV.", "At a charge of +1, it has 1 As at 1.55 Å. At a charge of −1, it has 1 As at 1.64 Å.", "The remaining notes are on the crystal's structure and ground state.", "In r²SCAN, a gap as narrow as this crystal's is often half the real one, or less."]}, "run_times": {"this_property": ["Our DFT code, r²SCAN DFPT permittivity and Born charges with their ground state (26 atoms, 72 k-points, further k-points of its own for the field's response): 3.0 min on 16 vCPUs (Intel Xeon 6975P-C).", "Our DFT code, RPA@r²SCAN dielectric matrix at one q-point with its ground state (26 atoms, 2 k-points, 2,591 empty bands, 100 eV screening cutoff): 4.2 min on 16 vCPUs (AMD EPYC).", "Our DFT code, DD-RSH-CAM single point (26 atoms, 24 k-points): 5.9 min on 32 vCPUs (AMD EPYC).", "Our DFT code, DD-RSH-CAM's screened stand-in single point with band energies (26 atoms, 24 k-points, bands at 2 k-points): 7.1 min on 32 vCPUs (AMD EPYC).", "Our DFT code, r²SCAN single point (26 atoms, 20 k-points): 24 s on 4 vCPUs (AMD EPYC).", "Our DFT code, HSE06 single point with band energies (26 atoms, 24 k-points, bands at 2 k-points): 5.7 min on 32 vCPUs (AMD EPYC).", "Our DFT code, r²SCAN single point with band energies (26 atoms, 32 k-points, bands at 4 k-points): 29 s on 4 vCPUs (AMD EPYC).", "Our DFT code, r²SCAN DFPT permittivity and Born charges with their ground state (26 atoms, 12 k-points): 6.8 min on 16 vCPUs (AMD EPYC).", "Our DFT code, r²SCAN DFPT Γ-point phonons with their ground state (26 atoms, 12 k-points): 34 min on 16 vCPUs (AMD EPYC).", "pydefect, finite-size charge corrections, 18 runs: 2 to 3 s each on 4 vCPUs (AMD EPYC), summing to 41 s.", "Its runs, timed or not, include those on the perfect crystal, and the semilocal search for the defect's structures."]}}